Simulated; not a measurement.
{"formula": "C12H12FNO3", "space_group": "P-1", "property": "Bader charges", "method": {"name": "r²SCAN+rVV10, with Bader's analysis of the density", "program": "our DFT code", "known_error": "In our tests on over 100 crystals, our DFT code's and VASP's mean charges of an element differed by 0.01 e in the median, and by about 0.3 e at most, in perchlorates, where our DFT code's match a calculation with all the electrons."}, "notes": ["Sites are numbered by element in the order of the structure's list, and are given only where an element's atoms differ by 0.05 e or more.", "A Bader charge is not an oxidation state: in a salt it's usually smaller, and in an alloy it also counts how the atoms share the space.", "Our own script averages the atoms' charges, and gives any maximum of the density on a bond between two like atoms of a non-metal or metalloid to those atoms.", "The remaining notes are on the crystal's structure and ground state.", "In a crystal of molecules, the gap in r²SCAN+rVV10 was typically 35 to 45% narrower than by G₀W₀ in our tests."], "structure": {"cell": {"a": 7.55, "b": 7.578, "c": 9.696, "alpha": 98.79, "beta": 107.46, "gamma": 92.06}, "sites": [["C", "2i", 0.0042, 0.0204, 0.2916], ["C", "2i", 0.0306, 0.7859, 0.0479], ["C", "2i", 0.126, 0.596, 0.3857], ["C", "2i", 0.1409, 0.1962, 0.928], ["C", "2i", 0.1533, 0.0788, 0.8066], ["C", "2i", 0.1775, 0.0042, 0.2689], ["C", "2i", 0.1855, 0.8869, 0.1455], ["C", "2i", 0.3023, 0.7118, 0.4688], ["C", "2i", 0.3335, 0.5933, 0.8211], ["C", "2i", 0.3626, 0.2101, 0.4859], ["C", "2i", 0.4714, 0.6921, 0.4279], ["C", "2i", 0.475, 0.5636, 0.2997], ["H", "2i", -0.0116, 0.1097, 0.3847], ["H", "2i", 0.0249, 0.6207, 0.4446], ["H", "2i", 0.0437, 0.6946, 0.9548], ["H", "2i", 0.07, 0.6255, 0.275], ["H", "2i", 0.1512, 0.4545, 0.3723], ["H", "2i", 0.19, 0.6272, 0.7871], ["H", "2i", 0.2626, 0.2745, 1.0054], ["H", "2i", 0.2862, 0.0631, 0.7873], ["H", "2i", 0.24, 0.2256, 0.521], ["H", "2i", 0.3631, 0.5368, 0.9217], ["H", "2i", 0.427, 0.7128, 0.8378], ["H", "2i", 0.4649, 0.085, 0.3364], ["O", "2i", 0.3021, 0.8253, 0.5763], ["O", "2i", 0.339, 0.4843, 0.2047], ["O", "2i", 0.3494, 0.4632, 0.7022], ["N", "2i", 0.3428, 0.0987, 0.3617], ["F", "2i", 0.3534, 0.8741, 0.1231]], "relaxed_in": "r²SCAN+rVV10", "starting_structure": "a measured one from the Crystallography Open Database"}, "values": {"mean_charges_e": {"C": 0.36, "H": 0.11, "O": -1.2, "N": -1.36, "F": -0.69}, "charges_of_unlike_sites_e": {"C1": -0.02, "C2": 0.02, "C3": -0.04, "C4": -0.03, "C5": -0.01, "C6": 0.42, "C7": 0.48, "C8": 0.95, "C9": 0.44, "C10": 0.55, "C11": 0.0, "C12": 1.59, "H1": 0.09, "H2": 0.03, "H3": 0.09, "H4": 0.08, "H5": 0.04, "H6": 0.05, "H7": 0.1, "H8": 0.08, "H9": 0.12, "H10": 0.05, "H11": 0.06, "H12": 0.52, "O1": -1.21, "O2": -1.24, "O3": -1.15}, "mean_basin_volumes_Å3": {"C": 9.2, "H": 6.0, "O": 15.5, "N": 12.9, "F": 16.2}}, "ground_state": {"method": "r²SCAN+rVV10", "program": "our DFT code", "energy_above_hull_meV_per_atom": 242, "magnetic_order": "none"}, "notes_on_the_results": {"notes": ["The remaining notes are on the crystal's structure and ground state.", "Its volume ends 6% smaller than in the measured structure from which it began. The calculation leaves out thermal and zero-point expansion."]}, "run_times": {"this_property": ["Our DFT code, r²SCAN+rVV10 single point with Bader charges (58 atoms, 96 k-points): 54 s on 16 vCPUs (Intel Xeon)."]}}